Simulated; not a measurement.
{"formula": "Rb2Au2SeS", "space_group": "Amm2", "property": "refractive index and optical absorption", "method": {"name": "r²SCAN+rVV10 by independent particles, moved to HSE06's gap, without excitons, local fields, phonons or spin–orbit coupling", "program": "dft", "known_error": "In our tests on 54 crystals with direct gaps over 1.2 eV, it missed the refractive index measured below the gap by 3% on average, while Abbe numbers were about a quarter too high, and absorption near the edge was often only half the measured."}, "notes": ["If p, d or f levels of Au form a band edge, spin–orbit coupling mixes them, which can brighten a weak or forbidden transition, though not one that parity forbids, and can shrink the spread between polarisations.", "The onsets share the error of HSE06's gap. In our tests on 150 semiconductors to which it gave 1 to 4 eV, HSE06 missed the measured gap by 0.3 eV on average, and was up to about 1 eV too narrow in ionic ones.", "Coordinates of k are in the reciprocal axes of the conventional cell.", "The remaining notes are on the crystal's structure and ground state.", "The gap in r²SCAN+rVV10 is typically 20 to 30% too narrow, by our tests.", "With spin–orbit coupling a gap in r²SCAN+rVV10 is usually too narrow, so it needn't be nearer the real one than the gap without."], "caution": "Some of these results are doubtful; see the notes after them.", "structure": {"cell": {"a": 6.601, "b": 6.64, "c": 8.231}, "sites": [["Rb", "2a", 0, 0, 0], ["Rb", "2b", 0.5, 0, 0.2557], ["Au", "4c", 0.2567, 0, 0.6341], ["Se", "2a", 0, 0, 0.4219], ["S", "2b", 0.5, 0, 0.8374]], "relaxed_in": "r²SCAN+rVV10", "starting_structure": "a calculated one from the Open Quantum Materials Database"}, "values": {"refractive_index_at_long_wavelengths": 2.19, "electronic_permittivity": 4.8, "refractive_index_at_589_nm": 2.31, "refractive_index_at_589_nm_by_polarisation": {"along a": 2.5, "along b": 2.04, "along c": 2.36}, "birefringence_at_long_wavelengths": 0.385, "birefringence_at_589_nm": 0.46, "abbe_number": 13, "onset_of_direct_absorption_at_1_per_μm_eV": 3.34, "onset_above_band_gap_eV": 0.56, "onset_of_direct_absorption_at_10_per_μm_eV": 3.7, "direct_absorption_at_589_nm_per_μm": 0, "efficiency_of_an_ideal_solar_cell_0.5_μm_thick_by_direct_absorption_percent": 2.2}, "ground_state": {"method": "r²SCAN+rVV10", "program": "dft", "energy_above_hull_meV_per_atom": 2, "magnetic_order": "none"}, "notes_on_the_results": {"notes": ["Every transition is moved up by 0.60 eV, which makes the least direct gap 3.07 eV, as in HSE06. The band gap in HSE06 is 2.78 eV, and without phonons nothing is absorbed between the two.", "The transition across r²SCAN+rVV10's least direct gap, at a point near k = (0, 0, 0.14), is weak: its Kane energy 2|p|²/m is 0.25 eV, as a mean over polarisations (0.00 along a, 0.74 along b and 0.00 along c). The first transition at that point whose mean Kane energy is 1 eV or more lies 0.52 eV higher.", "Some polarisation reaches 1 per μm at 3.11 eV, and at 3.40 eV all of them do, a spread of 0.29 eV. By axis, it is first reached at 3.40 eV along a, 3.11 eV along b and 3.29 eV along c. In between, the strongest absorption falls back to 1.1 per μm, at 3.29 eV.", "Up to 10 eV, the mean ε₂, smoothed by 0.1 eV, has peaks of 8.6 at 5.2 eV and 6.5 at 6.4 eV.", "Sunlight (AM1.5G) offers 3.3 mA/cm² above the band gap of 2.78 eV, of which a film 500 nm thick on a mirror, with no reflection at its front, absorbs 1.0 by direct transitions. With only the radiative loss of a perfect absorber with that gap, a film's efficiency would be 2.2%.", "Spin–orbit coupling, which is left out, narrows the least direct gap by 0.12 eV, and may move the onsets by as much."]}, "run_times": {"this_property": ["HSE06 single point with band energies (6 atoms, 64 k-points, bands at 3 k-points): 14 s on 16 vCPUs (Intel Xeon).", "r²SCAN+rVV10 single point with independent-particle optics (6 atoms, 108 k-points, 72 bands, k·p interpolation between the k-points): 23 s on 4 vCPUs (AMD EPYC).", "r²SCAN+rVV10 single point with independent-particle optics (6 atoms, 108 k-points, 1 k-point for the optics, 12 empty bands): 12 s on 4 vCPUs (AMD EPYC).", "Together these used 6.1 vCPU-minutes."]}}